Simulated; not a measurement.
{"material": "Ce(111) on La₂O₃(0001) (A-type sesquioxide structure)", "family": "metal films on oxides and halides", "design": {"metal": "Ce(111)", "substrate": "La2O3(0001)"}, "method": "The DFT code. r²SCAN+rVV10 with PAW at 450 eV, with spin where the film is Fe, Co, Ni or Cr. A film of four planes (six for Ga, Sb and Bi) is strained to share a cell with the ceramic's slab, usually of up to 140 atoms. PET-MAD picks the best of 16 placings, and DFT relaxes the ceramic's upper half and the film's two nearest planes, with the rest of the film rigid. Barriers use the bulk's HSE06 band edges. Each material's crystal, surface energy and band edges were calculated once beforehand, and aren't among a design's timed runs.", "check_against_measurements": {"summary": "The work of adhesion was compared with published wetting, mostly read at second hand (Harding 1970, Ogino 1973, Li 1992, Gladkikh 2015, and others). Nearly all is of liquid drops, whose works were divided by 0.78, the median ratio of the liquids' measured tensions to the calculated surface energies. On 46 pairs, changes were 0.73 J/m² off, against 0.84 for predicting none, but changes of substrate alone were no better than predicting none, and Fe, Co and Ni on silica came out about 1 J/m² too low. So the least change is supported only for a change of metal. A single contact angle, fitted to all pairs, does better, at 0.60. Pairs that reacted in the laboratory were left out, though some are allowed here, such as Ti on MgO. The angle was not scored, and the height and the barrier are unchecked. Three pairs that were found later, on Y₂O₃ and BaTiO₃, were missed by 0.4 to 0.6 J/m², and leave those figures nearly as they are. Only 16 of the listed crystals were compared, so the rest are unchecked, as are films of Sb, Bi and compounds.", "properties": {"work of adhesion": {"bar": "missed, with an error in a change of 0.73 J/m² where at most 0.45 was allowed, and 73% of signs right where 80% were needed", "least_change_taken_as_resolved": "0.8 J/m²"}}, "failed": {"a work of adhesion's change between two substrates": "an error in a change of 0.68 J/m², against a bar of 0.45 and 0.60 for predicting no change"}}, "no_result": "A structure did not settle.", "run_times": ["search of a film's placings with PET-MAD (142 atoms): 179 s on 16 vCPUs (AMD EPYC).", "r²SCAN+rVV10 relaxation of a slab, 8 runs (52 to 142 atoms): 3,232 to 8,502 s each on 16 vCPUs (AMD EPYC).", "r²SCAN+rVV10 relaxation of a slab (90 atoms): 54 s on 16 vCPUs (AMD EPYC)."]}